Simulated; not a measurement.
{"formula": "VMn2Ga5", "space_group": "I4/mmm", "property": "magnetocrystalline anisotropy and orbital moments", "method": {"name": "r²SCAN with spin–orbit coupling, in the projected form, by second variation, summed by tetrahedra", "program": "dft", "known_error": "On 20 ferromagnetic metals in our tests, given their measured structures and orders, it had the measured easy direction for 16 and the anisotropy constant within a factor of two for 10, but another order can reverse its sign. r²SCAN has no unique form for spins that can tilt. On 60 random magnets with small cells, in the DFT code but with smearing, older PAW data and coarser k-meshes, the spin–orbit part in its multicollinear form, which we trust less, differed from the projected form's by a median of 21%, and had the other sign for 6. In the projected form, second variation came within 10% of self-consistent runs for 56 of the 58 of those that had both."}, "notes": ["In the calculated order, spins are parallel out to 2.77 Å, and opposed in all of the Mn–V pairs at 3.69 Å and in none of the Mn–Mn pairs at 3.90 Å. The real crystal's pattern can be another.", "The anisotropy is for 0 K, and includes the dipolar energy. We haven't tested the orbital moments against measurements.", "An element's sites are numbered as they come in the structure.", "The remaining notes are on the crystal's structure and ground state.", "r²SCAN can give a metal moments that are too large, or that the real one lacks, and can choose the wrong order."], "structure": {"cell": {"a": 3.897, "c": 15.225}, "sites": [["V", "2a", 0, 0, 0], ["Mn", "4e", 0, 0, 0.2423], ["Ga", "2b", 0, 0, 0.5], ["Ga", "8g", 0, 0.5, 0.1303]], "relaxed_in": "r²SCAN", "starting_structure": "a calculated one from the Alexandria database"}, "values": {"anisotropy_constant_MJ_per_m3": -0.15, "anisotropy_energy_meV_per_magnetic_atom": -0.035, "easy_plane_at_right_angles_to": "c", "direction_is_clear_of_the_k_point_error": true, "field_that_turns_it_out_of_the_plane_T": 0.84, "spin_magnetisation_T": 0.44, "orbital_moments_μB": {"spins along c": {"V": -0.027, "Mn": 0.016}, "spins along a": {"V": -0.028, "Mn": 0.012}}}, "ground_state": {"method": "r²SCAN", "program": "dft", "energy_above_hull_meV_per_atom": 81, "magnetic_order": "ferrimagnetic"}, "notes_on_the_results": {"notes": ["Spin–orbit coupling is added to the collinear state by second variation. In r²SCAN the spin moments within atomic spheres are V −1.94, Mn 3.27, Ga2 −0.04 μB. The magnetic atoms are taken to be those of V and Mn.", "The spins lie in the plane at right angles to c. Along c they cost 0.0352 meV per magnetic atom more, so K = −0.146 MJ/m³, to within about 0.010 from the k-points and how they are summed.", "In meV per magnetic atom, the energy along a less that along c is made of +0.075 from spin–orbit coupling in second variation with smearing, +0.001 from removing the smearing and −0.112 from the dipolar fields between the atoms (without a sample's shape). Half the change in each element's spin–orbit energy is V −0.012, Mn +0.114, Ga −0.026. That splits what two elements cause together equally between them, and would add up to the first part if second order were exact.", "Orbital moments are means over a site's atoms, projected on orthogonalised (Löwdin) atomic orbitals, in second variation, and positive where parallel to the atom's spin.", "As a magnet it has no easy axis, and so no magnetic hardness.", "The dipolar part is summed over the spin density of the run without spin–orbit coupling. It leaves out each atom's field on itself, taking an atom to be all the points that lie nearest to it. With touching spheres as the atoms, it would be −0.110 meV per magnetic atom, in place of −0.112.", "In its projected form, r²SCAN sees the spin density only along the direction that is being tested, so a tilt of the spins away from that direction has no exchange field.", "The finest k-mesh has 4,096 points. The directions' energies are summed on it by tetrahedra, which have no smearing but converge more slowly with the k-mesh. The density, the spin and orbital moments and the elements' shares have a Gaussian smearing of 0.1 eV. The PAW data and the cutoff, of 528 eV, are the defaults of the DFT code."]}, "run_times": {"this_property": ["r²SCAN single point (8 atoms, 512 k-points, spin-polarised): 30 s on 4 vCPUs (Intel Xeon).", "NumPy and SciPy, dipolar sum over the spin density: 5 s on 4 vCPUs (Intel Xeon).", "r²SCAN single point with force-theorem magnetic anisotropy, continued from the converged state, 2 runs (8 atoms, 512 k-points, spin-polarised): 61 s and 3.5 min (4,096-point k-mesh for the non-self-consistent bands) on 4 vCPUs (Intel Xeon).", "Together these used 20 vCPU-minutes."]}}